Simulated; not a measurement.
{"formula": "AgIn5O8", "space_group": "F-43m", "property": "Bader charges", "method": {"name": "r²SCAN, with Bader's analysis of the density", "program": "our DFT code", "known_error": "In our tests on over 100 crystals, our DFT code's and VASP's mean charges of an element differed by 0.01 e in the median, and by about 0.3 e at most, in perchlorates, where our DFT code's match a calculation with all the electrons."}, "notes": ["A Bader charge is not an oxidation state: in a salt it's usually smaller, and in an alloy it also counts how the atoms share the space.", "Our own script averages the atoms' charges, and gives any maximum of the density on a bond between two like atoms of a non-metal or metalloid to those atoms.", "Electrons between the atoms, as in an electride, count as an atom's unless the density has a maximum there.", "The remaining notes are on the crystal's structure and ground state.", "r²SCAN puts Cu's and Ag's filled d levels too high, so such a compound's gap is typically 0.8 to 1.5 eV too narrow, and can close."], "values": {"mean_charges_e": {"Ag": 0.63, "In": 1.92, "O": -1.28}, "mean_basin_volumes_Å3": {"Ag": 20.6, "In": 12.7, "O": 13.8}}, "structure": {"cell": {"a": 9.195}, "sites": [["Ag", "4a", 0, 0, 0], ["In", "4c", 0.25, 0.25, 0.25], ["In", "16e", 0.6274, 0.6274, 0.6274], ["O", "16e", 0.3841, 0.3841, 0.3841], ["O", "16e", 0.8594, 0.8594, 0.8594]], "relaxed_in": "r²SCAN", "starting_structure": "a calculated one from the Alexandria database"}, "ground_state": {"method": "r²SCAN", "program": "our DFT code", "energy_above_hull_meV_per_atom": 113, "magnetic_order": "none"}, "run_times": {"this_property": ["Our DFT code, r²SCAN single point with Bader charges (14 atoms, 8×8×8 k-mesh): 18 s on 4 vCPUs (AMD EPYC)."]}}